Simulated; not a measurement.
{"formula": "AuRhO2", "space_group": "P6_3/mmc", "property": "relaxed structure and formation energy", "method": {"name": "r²SCAN", "program": "dft", "known_error": "On oxides and halides in our tests, it missed measured formation enthalpies by 0.07 eV per atom and volumes by 1% on average. Its competing phases and elements may have used any of our builds. Put on one zero, their energies agreed within 0.13 meV per atom in nine of ten, but about one magnetic run in fifty ended in another state."}, "notes": ["A learned potential took the relaxation's first steps, and DFT finished it. No distortion of lower symmetry was looked for, except any that an order of spins or orbitals brings, so the crystal may be unstable against one.", "The values with spin–orbit coupling rest on a further run, with no atom moved. All the others leave it out.", "The hull is built from a list of measured and predicted phases of these elements, in the same method. Most of those were relaxed by a learned potential and then loosely by DFT, which in a few left the potential's cell as it was.", "In our tests the cohesive energies of 22 transition metals missed by 0.4 eV per atom on average, and a compound carries its elements' errors in proportion.", "The formation energy is relative to fcc Au, fcc Rh and O₂ molecules."], "caution": "Some of these results are doubtful; see the notes after them.", "values": {"formation_energy_eV_per_atom": -0.659, "energy_above_hull_meV_per_atom": 58, "cohesive_energy_eV_per_atom": 4.3, "band_gap_eV": 0.72, "gap_is_direct": false, "least_direct_gap_eV": 1.48, "density_g_per_cm3": 10.85, "volume_Å3_per_atom": 12.7, "magnetic_order": "none", "formation_energy_with_spin_orbit_eV_per_atom": -0.658, "band_gap_with_spin_orbit_eV": 0.66, "least_direct_gap_with_spin_orbit_eV": 1.48, "dimensions_of_bonding": 3, "is_polar": false, "nearest_neighbours_Å": {"Rh–O": 2.05, "Au–O": 2.06}, "neighbours": {"Au": "2 O at 2.06 Å (180° apart)", "Rh": "6 O at 2.05 Å [RhO₆ octahedron, angles 82 to 98°]", "O": "3 Rh at 2.05 Å and 1 Au at 2.06 Å"}, "shortest_distances_of_other_pairs_Å": {"Au–Au": 3.1, "Rh–Rh": 3.1, "Au–Rh": 3.54}, "lowest_mixture_of_other_formulas": [{"formula": "RhO2", "space_group": "P4_2/mnm", "share_of_atoms": 0.75, "formation_energy_eV_per_atom": -0.956, "structure_is_from": "the Materials Project"}, {"formula": "Au", "share_of_atoms": 0.25}], "energy_above_that_mixture_meV_per_atom": 58}, "structure": {"cell": {"a": 3.096, "c": 12.243}, "sites": [["Au", "2c", "1/3", "2/3", 0.25], ["Rh", "2a", 0, 0, 0], ["O", "4f", "1/3", "2/3", 0.0815]], "relaxed_in": "r²SCAN", "before_relaxation": {"source": "a calculated one from the Alexandria database", "space_group": "P6_3/mmc", "cell": {"a": 3.134, "c": 12.455}, "sites": [["Au", "2c", "1/3", "2/3", 0.25], ["Rh", "2a", 0, 0, 0], ["O", "4f", "1/3", "2/3", 0.0811]]}}, "notes_on_the_results": {"notes": ["Through its 6 O, Rh shares edges with 6 Rh. That count leaves out Au.", "Another structure of this formula, one built by analogy with a form of CuRhO₂, in space group R-3m, is level with the crystal, and has nearly the same volume.", "The relaxed crystal is itself among the listed phases, one built by analogy with a form of CoAuO₂.", "No moments survive from a start with parallel spins.", "The band gap is indirect, from H to a point near k = (0.35, 0, 0). The least direct gap lies at a point near k = (0.33, 0, 0). Here k is in the reciprocal axes of the conventional cell.", "In our tests on compounds of Rh, Ir, Pd, Pt or Au with oxygen or a halogen, so narrow a gap in r²SCAN was typically 45 to 65% narrower than HSE06's, which may itself be too wide."]}, "run_times": {"relaxation_and_ground_state": ["The learned potential PET-MAD, first guess at the structure, which DFT may not use (8 atoms): 13 s on 4 vCPUs (AMD EPYC).", "r²SCAN single point, 4 runs (8 atoms): from 5 s (128 k-points) to 9 s (128 k-points, spin-polarised) on 4 vCPUs, summing to 28 s.", "r²SCAN relaxation (8 atoms, 243 k-points, 6 steps): 9 s on 4 vCPUs (AMD EPYC).", "r²SCAN single point with band energies, 2 runs (8 atoms, 300 k-points): 6 s (bands at 42 k-points) and 11 s (bands at 125 k-points) on 4 vCPUs.", "r²SCAN+SOC single point with band energies (8 atoms, 128 k-points, bands at 13 k-points): 12 s on 4 vCPUs (AMD EPYC).", "Together these used 5.3 vCPU-minutes."]}}